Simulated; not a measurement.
{"material": "amorphous Si₆₄N₃₆ at 2.818 g/cm³", "nominal_atomic_percent": {"N": 36.0, "Si": 64.0}, "how_its_cells_were_made": "Learned potentials (NEPs) cooled 6 melts of about 100 atoms (starting temperature 3100 to 3600 K) at 5.4 to 24 K/ps, at the stated density. Of several coolings of each, the amorphous one of lowest energy was annealed by the learned potential PET-MAD. The amorphous ones were 6 from NEP89. VASP, in r²SCAN+rVV10 without spin, then relaxed each glass's atoms at 0 K. Springs hindered gas molecules from forming while it was hot. The density is an input. So fast a quench leaves far more dangling bonds than a real film has, and the composition may really crystallise or unmix.", "cell": "Number 5 of 6. One cell's values scatter about the glass's.", "atoms_in_the_cell": {"N": 36, "Si": 64}, "structure": {"method": "A learned potential's quench, last relaxed in r²SCAN+rVV10 by our DFT code.", "cubic_cell_side_angstrom": 11.069, "positions_angstrom": {"N": [[6.05, 4.18, 8.98], [6.72, 9.05, 8.24], [6.93, 1.56, 9.71], [4.59, 2.9, 3.47], [7.22, 7.02, 3.5], [5.06, 5.47, 4.42], [9.49, 8.4, 8.26], [8.82, 10.2, 6.37], [7.82, 7.84, 10.71], [10.07, 6.07, 9.67], [7.74, 7.76, 6.05], [2.44, 1.1, 2.92], [5.25, 6.92, 9.74], [10.28, 6.27, 6.75], [8.25, 10.53, 0.05], [7.05, 1.0, 1.82], [8.9, 8.54, 2.17], [7.95, 4.98, 5.75], [8.88, 3.22, 1.57], [8.27, 4.19, 10.5], [9.83, 6.06, 3.85], [6.21, 0.24, 6.6], [8.25, 3.17, 7.87], [5.84, 3.06, 5.98], [6.23, 9.33, 1.56], [5.46, 6.05, 7.04], [10.82, 9.98, 10.33], [8.81, 6.01, 1.31], [6.33, 4.74, 1.95], [4.86, 11.06, 3.23], [9.61, 1.69, 10.16], [4.44, 1.9, 8.15], [7.32, 10.01, 4.08], [3.76, 1.22, 5.53], [7.9, 6.04, 8.22], [0.09, 3.99, 10.98]], "Si": [[7.52, 0.0, 5.44], [4.68, 3.86, 4.93], [4.83, 7.98, 1.86], [10.42, 0.56, 2.13], [3.05, 10.01, 10.61], [2.01, 6.72, 3.09], [6.93, 8.33, 4.59], [9.83, 0.14, 11.02], [8.75, 6.88, 2.77], [0.85, 10.87, 5.27], [3.91, 6.82, 10.94], [6.39, 8.23, 9.77], [2.45, 1.17, 10.74], [10.26, 9.3, 5.34], [6.89, 0.54, 0.06], [7.57, 3.36, 6.23], [1.01, 4.05, 1.39], [1.05, 8.68, 2.24], [1.78, 7.18, 10.16], [2.57, 0.43, 6.64], [1.91, 10.53, 3.27], [2.41, 4.24, 5.94], [4.09, 2.78, 0.02], [0.2, 5.22, 3.21], [3.23, 4.65, 9.77], [10.11, 9.46, 3.01], [1.36, 1.75, 1.72], [4.85, 8.7, 5.36], [9.74, 0.34, 7.44], [7.87, 4.58, 1.1], [9.35, 6.97, 11.01], [7.71, 4.46, 8.94], [4.79, 3.79, 1.97], [4.46, 6.55, 5.7], [5.32, 9.94, 11.01], [8.48, 1.92, 4.73], [3.04, 5.34, 1.55], [10.59, 1.62, 5.56], [2.62, 1.91, 8.46], [7.87, 9.04, 0.86], [3.96, 9.54, 3.48], [7.16, 6.22, 6.68], [8.43, 1.7, 8.82], [5.47, 9.82, 7.29], [2.2, 6.45, 5.35], [1.7, 4.01, 8.14], [1.62, 8.35, 8.12], [5.1, 1.6, 6.57], [0.17, 8.47, 0.13], [0.34, 3.72, 5.08], [5.51, 2.57, 9.37], [8.49, 1.81, 2.43], [5.04, 5.54, 8.68], [3.92, 1.34, 3.76], [8.15, 8.85, 7.33], [5.85, 6.12, 2.99], [6.42, 10.71, 2.73], [10.77, 9.6, 8.64], [9.65, 5.31, 5.44], [9.61, 3.2, 11.03], [3.37, 9.91, 8.24], [9.51, 6.66, 8.22], [0.4, 7.48, 6.33], [0.52, 5.21, 9.79]]}}, "density": {"method": "It's an input.", "g_per_cm3": 2.82}, "pressure": {"method": "The static pressure at that density, in r²SCAN+rVV10 by our DFT code.", "known_error": "It was within 1.5 GPa of VASP's in 19 films. It depends on the quench, and isn't a prediction of a deposited film's stress.", "gpa": 2.7}, "thermal_conductivity": {"method": "Calculated by the harmonic theory of Allen and Feldman, in r²SCAN+rVV10 without spin, by our plane-wave PAW DFT code. That relaxed the cell's atoms again at its volume, to 0.003 eV/Å, and found its force constants by perturbation theory, at 500 eV and the k-point (¼, ¼, ¼). They were interpolated to 4×4×4 wavevectors. The long-ranged forces of the Born charges are left out in this cell, where the filled and empty levels at that k-point, which may be a defect's, lie within 0.5 eV, and the levels there are smeared by 0.05 eV. A mode's diffusivity sums its couplings to the others by the heat flux, and we gave that sum's delta function a Gaussian's standard deviation of 1.5 meV, which is four spacings of the lower half of the modes. The modes have Bose–Einstein statistics, and the structure is frozen at every temperature. Anharmonicity, the long free paths of sound waves, any electrons' heat and a film's interfaces are left out.", "known_error": "It failed its check, and can read far too low. For 17 films of silicon nitride, silicon and carbon at room temperature, it gave a median 0.7 of the measured value, and 0.4 to 1.0 for eight in ten. It told them apart no better than one constant does. Hydrogenated silicon came out at a third of the measured value, and a bulk diamond-like carbon at under a tenth. Three carbon films read 0.8 to 1.5 at room temperature, and 0.4 to 0.9 at 100 K.", "cautions": ["Some of these results are doubtful; see the notes after them."], "at_300_k_w_per_m_k": 1.01, "along_x_y_and_z_at_300_k_w_per_m_k": [0.83, 1.08, 1.13], "by_temperature_w_per_m_k": {"100 K": 0.466, "150 K": 0.692, "200 K": 0.845, "250 K": 0.946, "300 K": 1.01, "400 K": 1.1, "500 K": 1.14, "600 K": 1.17}, "notes_on_the_results": {"cautions": ["In this cell, halving or doubling the Gaussian changes the value at 100 K by 17%."]}}, "run_times": ["r²SCAN+rVV10 relaxation, perturbation theory and Allen–Feldman sums in our DFT code (100 atoms): 520 s on 16 vCPUs (AMD EPYC)."]}